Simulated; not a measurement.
{"formula": "Ti2GaAl5", "space_group": "Pbam", "property": "orbital make-up of the electronic states", "method": {"name": "r²SCAN, with Löwdin's projections of the states", "program": "our DFT code", "known_error": "In our tests on 61 crystals, our DFT code and VASP agreed within 0.05 eV on a centre and 1 point on a share nine times in ten, but another choice of orbitals often changes a share by 10 to 60% of itself, and typically moves a centre by 0.1 eV, or by 0.3 for an early metal's d and 0.7 for a metal's p."}, "notes": ["Our DFT code projects the states on free atoms' orbitals, made orthogonal by Löwdin's method, and our own script averages over energy, so counts and shares are approximate.", "A shell's centre is the mean energy of the middle 80% of its filled states, over all its element's atoms, and its marks are the means around their 10% and 90% points. Its count includes its share of the bonds, so a formally empty shell has one too.", "Energies are from the Fermi level, and states are counted down to −17 eV. A shell may have gaps between its marks, so its centre is a mean and needn't be a level. Weight in a distant band can pull a mark far out, and the centre too.", "Densities of states are of both spins, and are converged to about 5%, except beside narrow peaks and in dips. Those at the Fermi level are averaged over about 0.1 eV, so beside a steep edge they take in its tail.", "The rest of the states lies in shells that aren't named, such as most elements' outer s, or in no orbital, as between the atoms. Most metals' empty p shells aren't projected on, so their neighbours' counts and shares take in part of that weight."], "values": {"filled_shells": {"Ti 3d": {"electrons_per_atom": 3.2, "centre_eV": -2.18, "lower_mark_eV": -5.1, "upper_mark_eV": -0.4}, "Ga 4s": {"electrons_per_atom": 1.0, "centre_eV": -7.39, "lower_mark_eV": -10.6, "upper_mark_eV": -2.9}, "Ga 4p": {"electrons_per_atom": 2.3, "centre_eV": -4.32, "lower_mark_eV": -8.5, "upper_mark_eV": -1.5}, "Al 3p": {"electrons_per_atom": 2.2, "centre_eV": -4.41, "lower_mark_eV": -8.8, "upper_mark_eV": -1.5}}, "states_at_the_fermi_level_per_eV_per_atom": 0.54, "mean_states_per_eV_per_atom_in_ranges_from_the_fermi_level": {"−1.5 to 0 eV": 0.33, "−0.3 to 0 eV": 0.42, "0 to 0.3 eV": 0.66, "0 to 1.5 eV": 0.83}, "shares_at_the_fermi_level_percent": {"Ti 3d": 60, "Al 3p": 19, "Ga 4p": 4, "Ga 4s": 1, "the rest": 14}, "states_at_the_fermi_level_per_eV_per_atom_of_its_element": {"Ti 3d": 1.29, "Ga 4s": 0.064, "Ga 4p": 0.19, "Al 3p": 0.17}}, "structure": {"cell": {"a": 5.577, "b": 11.169, "c": 3.954}, "sites": [["Ti", "4g", 0.2506, 0.1248, 0], ["Ga", "2b", 0, 0, 0.5], ["Al", "2d", 0, 0.5, 0.5], ["Al", "4g", 0.2491, 0.3742, 0], ["Al", "4h", 0.0009, 0.2501, 0.5]], "relaxed_in": "r²SCAN", "starting_structure": "a calculated one from the Alexandria database"}, "ground_state": {"method": "r²SCAN", "program": "our DFT code", "energy_above_hull_meV_per_atom": 40, "magnetic_order": "none"}, "notes_on_the_results": {"notes": ["Within 1.5 eV of the Fermi level the density of states, per eV and atom and averaged over about 0.1 eV, is highest (1.44) at +1.20 eV. It stays above half of that from +0.73 to +1.43 eV. Within 1.5 eV of the Fermi level it is lowest (0.25) at −0.45 eV."]}, "run_times": {"this_property": ["Our DFT code, r²SCAN single point with density of states (16 atoms, 252 k-points, 1,224-point k-mesh for the density of states): 27 s on 16 vCPUs (AMD EPYC)."]}}